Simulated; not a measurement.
{"formula": "In3Ga4", "space_group": "I4/mmm", "property": "electric field gradients and quadrupole couplings", "method": {"name": "r²SCAN", "program": "dft", "known_error": "In our tests on 74 crystals, 83 quadrupole couplings of various elements lay typically 10% from the measured ones, and within 25% four times in five, though small ones can be far off."}, "notes": ["The gradients are for atoms at rest. Vzz is the tensor's principal value of largest size. A coupling is the size of eQVzz/h, for the isotope's tabulated quadrupole moment Q (Stone, IAEA, INDC(NDS)-0833, 2021). A site's number counts its element's sites in the structure's order.", "Spin–orbit coupling is left out, which can move the gradients at and beside In. In our tests it moved some heavy elements' by next to nothing, and Bi's in Bi₂Se₃ by over half."], "caution": "Some of these results are doubtful; see the notes after them.", "structure": {"cell": {"a": 3.237, "c": 28.806}, "sites": [["In", "2a", 0, 0, 0], ["In", "4e", 0, 0, 0.2937], ["Ga", "4e", 0, 0, 0.1328], ["Ga", "4e", 0, 0, 0.4249]], "relaxed_in": "r²SCAN", "starting_structure": "a calculated one from the Alexandria database"}, "values": {"sites": {"In1": {"Vzz_1e21_V_per_m2": null}, "In2": {"Vzz_1e21_V_per_m2": 0.92, "asymmetry": 0.0, "isotope": "115In", "quadrupole_coupling_size_MHz": 17.2, "highest_NQR_line_MHz": 2.87}, "Ga1": {"Vzz_1e21_V_per_m2": -1.07, "asymmetry": 0.0, "Vzz_axis": "along c", "isotope": "69Ga", "quadrupole_coupling_size_MHz": 4.41, "highest_NQR_line_MHz": 2.2}, "Ga2": {"Vzz_1e21_V_per_m2": -1.08, "asymmetry": 0.0, "Vzz_axis": "along c", "isotope": "69Ga", "quadrupole_coupling_size_MHz": 4.45, "highest_NQR_line_MHz": 2.22}}}, "ground_state": {"method": "r²SCAN", "program": "dft", "energy_above_hull_meV_per_atom": 102, "magnetic_order": "none"}, "notes_on_the_results": {"notes": ["In 10²¹ V/m², Vzz comes out as +0.31 (asymmetry 0.00) at In1. That isn't given as a value, since it changes much with the k-points.", "By Löwdin's projections, Ga1's p orbital along the axis of Vzz holds 0.62 electrons, and the two across it 0.58 each on average; Ga2's p orbital along the axis of Vzz holds 0.61 electrons, and the two across it 0.58 each on average. These counts move charge from anions to cations, so they compare only between sites with like neighbours, and to about 0.03 electron. In our tests an imbalance of under 0.2 electron followed the gradient poorly.", "At In2, a coarser mesh of k-points may change the gradient by up to a quarter, or by 0.04 × 10²¹ V/m² where it is small."]}, "run_times": {"this_property": ["r²SCAN single point with electric field gradients (7 atoms, 2,592 k-points): 13 s on 16 vCPUs (AMD EPYC).", "r²SCAN single point with electric field gradients (7 atoms, 1,323 k-points): 28 s on 4 vCPUs (AMD EPYC).", "r²SCAN single point (7 atoms, 675 k-points): 18 s on 4 vCPUs (AMD EPYC).", "Together these used 6.5 vCPU-minutes."]}}